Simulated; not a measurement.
{"formula": "Ba2In2O5", "space_group": "Ima2", "property": "point defect", "of": {"defect": "Ba vacancy"}, "method": {"name": "HSE06 supercell at one k-point, with the atoms held where r²SCAN left them after a search in PBEsol, and corrected for its size", "program": "VASP 6.6.1, with our DFT code for the band gap and the permittivities, and pydefect 0.10.1 for the correction", "known_error": "This sort of defect wasn't checked systematically, but donors' levels deeper than 0.1 eV were 0.3 eV from measured ones on average, and anion vacancies' 0.5 eV; it binds localised holes less deeply than our study in r²SCAN, by up to 2 eV in the widest gaps."}, "notes": ["Charges from +2 to −2 were calculated, in a supercell of 90 atoms whose images lie 12.6 Å apart. There, at one mean-value k-point, away from Γ, VASP relaxed 50 defect structures with PBEsol, and then, with r²SCAN, the best at each charge that the defect held. A relaxation stops, often at its first step in the second functional, once it is predicted to gain under 4 meV more in the first or 8 meV in the second, and that gain is counted. One that runs out of steps may have up to 50 meV left. The size correction (after Kumagai and Oba) uses a static permittivity of 13.0 to 16.7 by axis.", "At a charge of 0 or above, the vacancy's holes can bond the anions around it in many ways. So further starting structures brought those anions together, or moved one towards the empty site. The most promising new structures, if any, were also relaxed in r²SCAN, and count where it finds them clearly lower. A still lower one isn't ruled out.", "Only the nearest neighbours are listed, so longer bonds may be left out.", "The remaining notes are on the crystal's structure and ground state.", "The gap of an oxide of Zn, Cd, In or tetravalent Sn in r²SCAN is often half the real one."], "caution": "Some of these results are doubtful; see the notes after them.", "values": {"host_band_gap_eV": 2.19, "stable_charges": null, "transition_levels": [{"charges": "0/-1", "above_valence_band_eV": null, "below_conduction_band_eV": null}, {"charges": "-1/-2", "above_valence_band_eV": null, "below_conduction_band_eV": null}]}, "structure": {"cell": {"a": 16.709, "b": 6.135, "c": 5.983}, "sites": [["Ba", "8c", 0.1089, 0.0153, 0], ["In", "4a", 0, 0, 0.4952], ["In", "4b", 0.25, 0.5633, 0.0263], ["O", "4b", 0.25, 0.6332, 0.3687], ["O", "8c", 0.0081, 0.7459, 0.2488], ["O", "8c", 0.1371, 0.0537, 0.4742]], "relaxed_in": "r²SCAN", "starting_structure": "a calculated one from the Materials Project"}, "ground_state": {"method": "r²SCAN", "program": "our DFT code", "energy_above_hull_meV_per_atom": 1, "magnetic_order": "none"}, "notes_on_the_results": {"notes": ["VASP then ran HSE06 on three of the defect's structures and on the perfect cell, with the atoms held. Those are the states that were stable in r²SCAN or might become so, and the hybrid hasn't tested any other charge. The valence-band top is the perfect cell's highest level, moved by r²SCAN's step from its k-point to the true top, and the gap of 2.2 eV is HSE06's by our DFT code.", "As the Fermi level rises through the gap, the defect's charge seems to go from 0 to −1, then −2. (0/−1) isn't settled: at a charge of −1, the study in r²SCAN, with self-interaction taken out, traps its hole, and the hybrid binds it less than that study does, and by under 0.6 eV if at all, on a structure from that study. The charge of 0 may not be stable at all, since the state at a charge of −1 may lie lower. (−1/−2) isn't settled: at a charge of −1, the study in r²SCAN, with self-interaction taken out, traps its hole, and the hybrid binds it less than that study does, and by under 0.6 eV if at all, on a structure from that study. Whatever that state's energy, the charges 0 and −2 cross 0.23 eV above the valence-band top and 1.96 eV below the conduction-band bottom. No positive state was found to be stable in the gap.", "Counting from the valence-band top, the study from r²SCAN's energies, in the same gap, has (0/−1) not settled; (−1/−2) at 0.63 eV. That study's energy at a charge of −1 isn't plain r²SCAN's, whose self-interaction tends to spread a carrier. The trapped hole's energy is taken from its orbital, as calculated in the same structure without that carrier.", "At a charge of −2, its 8 nearest O (at first 2.65 to 3.19 Å away) move by up to 0.4 Å outwards. At a charge of 0, one O atom nearby moves 1.6 Å, and then has 1 O at 1.53 Å.", "At a charge of 0, HSE06 leaves a force of 0.8 eV/Å, net of any in the perfect cell, on an atom, so that state might gain up to some tenths of an eV by relaxing. With self-interaction taken out, the study in r²SCAN traps a hole 0.63 eV from the valence-band top, at a charge of −1. Methods can differ by half an eV or more on such a carrier, even on one structure.", "These further numbers aren't settled. A state at a charge of −1 isn't counted, since a carrier is bound less than in r²SCAN with its self-interaction taken out. If it is counted, then by HSE06's own states, at 0, −1 and −2, (0/−1) lies 0.21 eV above the valence-band top, and (−1/−2) lies 0.24 eV above the valence-band top.", "The remaining notes are on the crystal's structure and ground state.", "Learned potentials relaxed some other structures of this formula and put them higher, and DFT didn't calculate them, so one may still be lower."]}, "run_times": {"this_property": ["Our DFT code, r²SCAN single point (18 atoms, 32 k-points): 19 s on 4 vCPUs (Intel Xeon Platinum 8375C).", "Our DFT code, HSE06 single point (18 atoms, 64 k-points): 1.8 min on 16 vCPUs (AMD EPYC).", "Our DFT code, r²SCAN single point with band energies (18 atoms, 64 k-points, bands at 4 k-points): 21 s on 4 vCPUs (AMD EPYC).", "Our DFT code, r²SCAN DFPT Γ-point phonons, permittivity and Born charges with their ground state (18 atoms, 72 k-points, further k-points of its own for the field's response): 2.1 min on 16 vCPUs (Intel Xeon).", "pydefect, finite-size charge corrections, 51 runs: 2 to 4 s each on 4 vCPUs, summing to 2.1 min.", "Its runs, timed or not, include those on the perfect crystal, and the semilocal search for the defect's structures."]}}